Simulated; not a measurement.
{"material": "Fm-3m Ca(111) on P6₃/mmc Cr₂AlC(0001)", "family": "joints between two conductors", "design": {"substrate": "Cr2AlC", "film": "Ca", "fit": 1}, "method": "One abrupt interface between two stoichiometric slabs in vacuum, at 0 K, with the film strained to the substrate. Indices are on the axes of each space group's standard setting. Each crystal was relaxed beforehand in r²SCAN+rVV10 in VASP. The learned potential PET-MAD ranked its faces and endings, and with D3 chose the arrangement, and but for magnetic metals and some other magnets set the film's thinning and inner displacements and each slab's far face, which DFT holds as they are. r²SCAN+rVV10 in our DFT code (PAW, 480 eV, dipole correction) relaxed up to 6 Å on each side of the interface, and the same atoms of each slab alone, for up to three pairs of endings. The values are those of the pair with the highest work of separation less the cost of its two cuts, which is the potential's less what the bare slabs gain in DFT.", "check_against_measurements": {"summary": "The works were compared with published values for 30 pairs. The 6 pairs of solid elements, whose values rest on estimated surface energies, were 0.27 J/m² off (root mean square), but the 24 of a metal on a carbide, nitride or boride, mostly measured as liquid drops and then raised by 28% (the median by which the solid metals' calculated surface energies exceed their liquids' measured surface tensions), were 1.3 J/m² too high on average, and their differences hardly beat predicting none (1.15 against 1.26 J/m²). The work functions of 41 faces, nearly all of elements, were 0.31 eV off, and 0.11 eV too low on average. Works between other compounds, and the distance, are unchecked. About a fifth of the library was added after this comparison: most of its magnets, ordered alloys and semimetals, every crystal of over 24 atoms, and those with Pr, Nd or a noble gas.", "properties": {"work of separation": {"bar": "missed, with an error in a change of 1.18 J/m², against a bar of 0.45 and 1.44 for predicting no change", "least_change_taken_as_resolved": "1.45 J/m²"}, "contact potential": {"bar": "missed, with an error in a change of 0.41 eV, against a bar of 0.30 and 0.82 for predicting no change", "least_change_taken_as_resolved": "0.45 eV"}}}, "warnings": ["Cr₂AlC is taken to have no magnetic order, and so has no spin here, whether or not r²SCAN would give it a moment.", "Nothing tests how far the two crystals would react in time, or whether this interface could be grown. Other faces, endings or oxygen contents can give very different values."], "substrate": {"formula": "Cr2AlC", "space_group": "P6_3/mmc", "lattice_lengths_A": [2.824, 2.824, 12.603], "face": "(0001)", "cells_in_the_ending": 1, "outer_planes_before_relaxing": "Cr, C at 1.1 Å, Cr at 2.1 Å", "on_the_relaxed_bare_face": "each element's outermost atom lies at a depth of 0.0 Å for Cr, 1.0 Å for C and 4.2 Å for Al", "bare_work_function_eV": 4.72}, "film": {"formula": "Ca", "space_group": "Fm-3m", "lattice_lengths_A": [5.555, 5.555, 5.555], "face": "(111)", "cells_in_the_ending": 1, "outer_planes_before_relaxing": "Ca, Ca at 3.2 Å", "note": "The lattice lengths are the unstrained crystal's, and the bare levels the strained film's.", "bare_work_function_eV": 3.2}, "fit": "7 cells of Ca(111) on 13 of Cr₂AlC(0001), with [12-3] along [7-5-20], in 89.8 Å² and 132 atoms; the film is strained by −2.0% and −2.0% in the plane and +0.5% along its normal", "values": {"work_of_separation_J_per_m2": 2.37, "shortest_distance_across_A": 2.83, "contact_potential_eV": -1.52}, "standard_errors": {}, "definitions": {"work_of_separation_J_per_m2": "The energy to part the interface into two relaxed slabs, with the film still strained.", "shortest_distance_across_A": "The shortest distance between an atom of the substrate and one of the film.", "contact_potential_eV": "The film's work function less the substrate's, on the bare faces that join."}, "search": ["the learned potential PET-MAD, with D3's dispersion, relaxed 32 placings of 2 pairs of endings, and has a work of separation of 2.45 J/m² for this one", "Cr₂AlC ends, before relaxing and in one cell of its face, in Cr, C at 1.1 Å, Cr at 2.1 Å"], "other_endings": ["in the same DFT with Cr₂AlC ending in Al, Cr at 2.1 Å, which ranks 0.40 J/m² behind: contact potential −1.29 eV and work of separation 1.94 J/m², with a bare work function of 4.50 eV for Cr₂AlC and Ca–Al nearest across (its joined cell's furthest atom, of Al, moved 0.21 Å)"], "bonding": "shortest distance across 2.83 Å (Ca–Cr, the film's atom first); contacts within 1.17 times their covalent radii and 0.7 Å of both atoms' shortest: Ca–Cr 22.3 per nm² at 2.83–3.62 Å", "structure": {"cell_A": [[-2.824, 9.783, 0.0], [-7.061, -7.338, 0.0], [0.0, 0.0, 36.0]], "symbols": "Al Cr C Cr Al Cr C Cr Al Cr C Cr Al Cr C Cr Al Cr C Cr Al Cr C Cr Al Cr C Cr Al Cr C Cr Al Cr C Cr Al Cr C Cr Al Cr C Cr Al Cr C Cr Al Cr C Cr Al Cr C Cr Al Cr C Cr Al Cr C Cr Al Cr C Cr Al Cr C Cr Al Cr C Cr Al Cr C Cr Al Cr C Cr Al Cr C Cr Al Cr C Cr Al Cr C Cr Al Cr C Cr Al Cr C Cr Ca Ca Ca Ca Ca Ca Ca Ca Ca Ca Ca Ca Ca Ca Ca Ca Ca Ca Ca Ca Ca Ca Ca Ca Ca Ca Ca Ca", "substrate_atoms": 104, "positions_from_the_learned_potential_A": [[-5.65, -3.26, 6.53], [-4.24, -4.07, 8.71], [-5.65, -4.89, 9.77], [-5.65, -3.26, 10.85], [-4.25, -4.08, 12.95], [-5.66, -3.26, 15.1], [-5.63, -4.9, 16.2], [-4.22, -4.06, 17.23], [-7.07, -0.81, 6.53], [-5.65, -1.63, 8.71], [-7.06, -2.44, 9.77], [-7.06, -0.81, 10.85], [-5.65, -1.64, 12.95], [-7.03, -0.85, 15.07], [-7.07, -2.45, 16.23], [-5.63, -1.61, 17.23], [-8.48, 1.64, 6.53], [-7.06, 0.82, 8.71], [-8.47, 0.0, 9.77], [-8.47, 1.63, 10.85], [-7.04, 0.81, 12.94], [-8.42, 1.64, 14.99], [-8.47, -0.01, 16.04], [-7.15, 0.79, 17.17], [-4.24, -0.81, 6.53], [-2.82, -1.63, 8.71], [-4.24, -2.44, 9.77], [-4.24, -0.81, 10.85], [-2.85, -1.64, 12.93], [-4.26, -0.82, 15.07], [-4.23, -2.43, 16.18], [-2.73, -1.6, 17.11], [-5.65, 1.64, 6.53], [-4.24, 0.82, 8.71], [-5.65, 0.0, 9.77], [-5.65, 1.63, 10.85], [-4.23, 0.82, 12.96], [-5.63, 1.63, 15.11], [-5.65, 0.01, 16.2], [-4.2, 0.78, 17.23], [-7.07, 4.08, 6.53], [-5.65, 3.26, 8.71], [-7.06, 2.45, 9.77], [-7.06, 4.08, 10.85], [-5.65, 3.26, 12.97], [-7.06, 4.08, 15.09], [-7.04, 2.44, 16.16], [-5.68, 3.26, 17.26], [-2.83, 1.64, 6.53], [-1.41, 0.82, 8.71], [-2.82, 0.0, 9.77], [-2.82, 1.63, 10.85], [-1.42, 0.84, 12.94], [-2.84, 1.66, 15.08], [-2.83, 0.02, 16.11], [-1.34, 0.73, 17.11], [-4.24, 4.08, 6.53], [-2.82, 3.26, 8.71], [-4.24, 2.45, 9.77], [-4.24, 4.08, 10.85], [-2.83, 3.27, 12.96], [-4.25, 4.05, 15.11], [-4.24, 2.45, 16.25], [-2.79, 3.26, 17.24], [-5.65, 6.53, 6.53], [-4.24, 5.71, 8.71], [-5.65, 4.9, 9.77], [-5.65, 6.52, 10.85], [-4.25, 5.69, 12.94], [-5.7, 6.49, 15.04], [-5.64, 4.88, 16.2], [-4.23, 5.82, 17.16], [-7.07, -5.7, 6.53], [-8.47, 3.26, 8.71], [-7.06, -7.33, 9.77], [-7.06, -5.7, 10.85], [-8.46, 3.27, 12.94], [-7.05, -5.66, 15.04], [-9.87, 2.45, 15.98], [-8.53, 3.17, 17.14], [-1.42, 4.08, 6.53], [-7.06, -4.07, 8.71], [-1.41, 2.45, 9.77], [-1.41, 4.08, 10.85], [-7.06, -4.06, 12.95], [-1.4, 4.08, 15.09], [-1.42, 2.44, 16.17], [-7.06, -4.12, 17.23], [-2.83, 6.53, 6.53], [-8.47, -1.63, 8.71], [-2.82, 4.9, 9.77], [-2.82, 6.52, 10.85], [-8.46, -1.64, 12.94], [-2.82, 6.46, 15.0], [-2.84, 4.87, 16.17], [-8.54, -1.57, 17.18], [-1.42, -0.81, 6.53], [-2.82, 8.16, 8.71], [-4.24, 7.34, 9.77], [-1.41, -0.81, 10.85], [-2.82, 8.15, 12.92], [-1.45, -0.8, 14.96], [-4.25, 7.33, 15.99], [-2.85, 8.17, 17.0], [-7.49, -2.38, 29.47], [-4.06, 2.39, 26.3], [-2.23, 3.67, 23.1], [-4.23, 4.52, 19.75], [-2.04, 1.46, 29.47], [-5.67, -1.11, 26.3], [-3.85, 0.18, 23.1], [-5.85, 1.14, 19.76], [-8.09, 4.26, 29.47], [-1.84, -0.76, 26.3], [-7.08, -6.82, 23.08], [-2.08, 1.46, 19.75], [-3.66, -2.03, 29.47], [-7.28, -4.6, 26.3], [-5.46, -3.32, 23.1], [-7.43, -2.41, 19.75], [-2.65, 8.1, 29.47], [-6.28, 5.53, 26.3], [-4.45, 6.82, 23.08], [-3.65, -2.08, 19.74], [-5.87, 1.12, 29.47], [-2.44, 5.88, 26.3], [-7.69, -0.17, 23.09], [-2.64, 8.09, 19.66], [-4.26, 4.61, 29.47], [-7.89, 2.04, 26.3], [-6.06, 3.32, 23.11], [-8.06, 4.27, 19.76]], "relaxed_positions_A": [[-5.65, -3.26, 6.53], [-4.24, -4.07, 8.71], [-5.65, -4.89, 9.77], [-5.65, -3.26, 10.85], [-4.25, -4.09, 12.93], [-5.65, -3.26, 15.05], [-5.64, -4.89, 16.13], [-4.22, -4.06, 17.16], [-7.07, -0.81, 6.53], [-5.65, -1.63, 8.71], [-7.06, -2.44, 9.77], [-7.06, -0.81, 10.85], [-5.64, -1.64, 12.93], [-7.04, -0.83, 15.02], [-7.07, -2.45, 16.15], [-5.64, -1.62, 17.16], [-8.48, 1.64, 6.53], [-7.06, 0.82, 8.71], [-8.47, 0.0, 9.77], [-8.47, 1.63, 10.85], [-7.03, 0.81, 12.92], [-8.43, 1.64, 14.96], [-8.48, -0.0, 16.01], [-7.14, 0.79, 17.11], [-4.24, -0.81, 6.53], [-2.82, -1.63, 8.71], [-4.24, -2.44, 9.77], [-4.24, -0.81, 10.85], [-2.85, -1.64, 12.91], [-4.26, -0.81, 15.02], [-4.23, -2.43, 16.12], [-2.75, -1.61, 17.05], [-5.65, 1.64, 6.53], [-4.24, 0.82, 8.71], [-5.65, 0.0, 9.77], [-5.65, 1.63, 10.85], [-4.24, 0.82, 12.94], [-5.63, 1.64, 15.07], [-5.66, 0.01, 16.14], [-4.21, 0.77, 17.17], [-7.07, 4.08, 6.53], [-5.65, 3.26, 8.71], [-7.06, 2.45, 9.77], [-7.06, 4.08, 10.85], [-5.65, 3.25, 12.94], [-7.05, 4.08, 15.05], [-7.05, 2.44, 16.13], [-5.67, 3.27, 17.2], [-2.83, 1.64, 6.53], [-1.41, 0.82, 8.71], [-2.82, 0.0, 9.77], [-2.82, 1.63, 10.85], [-1.42, 0.85, 12.91], [-2.85, 1.66, 15.04], [-2.83, 0.02, 16.06], [-1.35, 0.75, 17.05], [-4.24, 4.08, 6.53], [-2.82, 3.26, 8.71], [-4.24, 2.45, 9.77], [-4.24, 4.08, 10.85], [-2.83, 3.27, 12.94], [-4.25, 4.06, 15.07], [-4.24, 2.45, 16.2], [-2.79, 3.27, 17.18], [-5.65, 6.53, 6.53], [-4.24, 5.71, 8.71], [-5.65, 4.9, 9.77], [-5.65, 6.52, 10.85], [-4.25, 5.69, 12.92], [-5.68, 6.5, 15.0], [-5.64, 4.9, 16.15], [-4.22, 5.79, 17.1], [-7.07, -5.7, 6.53], [-8.47, 3.26, 8.71], [-7.06, -7.33, 9.77], [-7.06, -5.7, 10.85], [-8.46, 3.27, 12.92], [-7.06, -5.67, 14.98], [-9.88, 2.44, 15.95], [-8.53, 3.2, 17.08], [-1.42, 4.08, 6.53], [-7.06, -4.07, 8.71], [-1.41, 2.45, 9.77], [-1.41, 4.08, 10.85], [-7.06, -4.06, 12.93], [-1.41, 4.07, 15.04], [-1.42, 2.43, 16.11], [-7.07, -4.12, 17.15], [-2.83, 6.53, 6.53], [-8.47, -1.63, 8.71], [-2.82, 4.9, 9.77], [-2.82, 6.52, 10.85], [-8.46, -1.64, 12.92], [-2.82, 6.48, 14.96], [-2.83, 4.88, 16.12], [-8.51, -1.58, 17.11], [-1.42, -0.81, 6.53], [-2.82, 8.16, 8.71], [-4.24, 7.34, 9.77], [-1.41, -0.81, 10.85], [-2.82, 8.15, 12.9], [-1.44, -0.8, 14.92], [-4.24, 7.34, 15.96], [-2.86, 8.17, 16.98], [-7.48, -2.39, 29.54], [-4.05, 2.38, 26.37], [-2.22, 3.66, 23.15], [-4.22, 4.54, 19.79], [-2.03, 1.46, 29.54], [-5.66, -1.12, 26.37], [-3.84, 0.16, 23.12], [-5.86, 1.12, 19.79], [-8.09, 4.25, 29.54], [-1.83, -0.77, 26.37], [-7.07, -6.83, 23.11], [-2.07, 1.45, 19.78], [-3.65, -2.04, 29.54], [-7.28, -4.61, 26.37], [-5.45, -3.33, 23.14], [-7.45, -2.42, 19.81], [-2.64, 8.09, 29.54], [-6.27, 5.52, 26.37], [-4.44, 6.81, 23.12], [-3.64, -2.07, 19.79], [-5.87, 1.11, 29.54], [-2.43, 5.87, 26.37], [-7.67, -0.18, 23.12], [-2.6, 8.08, 19.79], [-4.25, 4.6, 29.54], [-7.88, 2.03, 26.37], [-6.06, 3.31, 23.12], [-8.02, 4.25, 19.78]], "largest_force_eV_per_A": 0.055}, "run_times": ["structure search with the learned potential PET-MAD and D3 (132 atoms): 106 s on 16 vCPUs (AMD EPYC).", "r²SCAN+rVV10 relaxation of a slab in our DFT code (132 atoms): 553 s on 16 vCPUs (AMD EPYC).", "r²SCAN+rVV10 single point of a slab in our DFT code, 2 runs (28 to 132 atoms): 113 to 1,250 s each on 16 vCPUs (AMD EPYC).", "r²SCAN+rVV10 relaxation of a slab in our DFT code, 3 runs (104 to 132 atoms): 64 to 364 s each on 16 vCPUs (AMD EPYC, Intel Xeon).", "r²SCAN+rVV10 single point of a slab in our DFT code, 3 runs (104 to 132 atoms): 40 to 319 s each on 16 vCPUs (AMD EPYC).", "r²SCAN+rVV10 relaxation of a slab in our DFT code (28 atoms): 62 s on 16 vCPUs (Intel Xeon)."]}